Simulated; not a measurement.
{"formula": "ScMgIrCu", "space_group": "F-43m", "property": "Bader charges", "method": {"name": "r²SCAN, with Bader's analysis of the density", "program": "our DFT code", "known_error": "In our tests on over 100 crystals, our DFT code's and VASP's mean charges of an element differed by 0.01 e in the median, and by about 0.3 e at most, in perchlorates, where our DFT code's match a calculation with all the electrons."}, "notes": ["A Bader charge is not an oxidation state: in a salt it's usually smaller, and in an alloy it also counts how the atoms share the space.", "Our own script averages the atoms' charges, and gives any maximum of the density on a bond between two like atoms of a non-metal or metalloid to those atoms.", "Electrons between the atoms, as in an electride, count as an atom's unless the density has a maximum there.", "The values leave out spin–orbit coupling."], "values": {"mean_charges_e": {"Sc": 1.58, "Mg": 1.59, "Ir": -2.4, "Cu": -0.77}, "mean_basin_volumes_Å3": {"Sc": 10.1, "Mg": 5.4, "Ir": 29.8, "Cu": 18.1}}, "structure": {"cell": {"a": 6.329}, "sites": [["Sc", "4a", 0, 0, 0], ["Mg", "4b", 0.5, 0.5, 0.5], ["Ir", "4c", 0.25, 0.25, 0.25], ["Cu", "4d", 0.75, 0.75, 0.75]], "relaxed_in": "r²SCAN", "starting_structure": "a calculated one from the Alexandria database"}, "ground_state": {"method": "r²SCAN", "program": "our DFT code", "energy_above_hull_meV_per_atom": 94, "magnetic_order": "none"}, "run_times": {"this_property": ["Our DFT code, r²SCAN single point with Bader charges (4 atoms, 15×15×15 k-mesh): 10 s on 4 vCPUs (AMD EPYC)."]}}